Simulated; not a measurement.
{"formula": "Sr3Mg2Bi4", "space_group": "C2/m", "property": "plasma frequency and Fermi velocity", "method": {"name": "r²SCAN+rVV10", "program": "The DFT code and BoltzTraP2 26.3.1", "known_error": "In our tests on 28 metals, its plasma frequencies missed the measured ones by 13% in the median and were mostly too high, most of all in the magnets Fe and FeSn, at 1.7 and 2.6 times the measured."}, "notes": ["BoltzTraP2 interpolated the bands from 1566 irreducible k-points. The sums over the Fermi surface are at 300 K, without spin–orbit coupling. The plasma frequency is Drude's, unscreened. All electrons are taken to have one mean free path λ, which isn't calculated. Correlations that make electrons heavier are left out."], "values": {"plasma_frequency_eV": 1.56, "rms_fermi_velocity_1e5_m_per_s": 4.33, "resistivity_times_mean_free_path_1e-16_ohm_m2": 95.6, "lowest_plasma_frequency_eV": 0.78, "highest_plasma_frequency_eV": 2.04, "resistivity_times_mean_free_path_along_best_axis_1e-16_ohm_m2": 60.4, "resistivity_times_mean_free_path_along_worst_axis_1e-16_ohm_m2": 272}, "structure": {"cell": {"a": 17.382, "b": 4.798, "c": 7.758, "beta": 112.01}, "sites": [["Sr", "2a", 0, 0, 0], ["Sr", "4i", 0.1379, 0, 0.5753], ["Mg", "4i", 0.3242, 0, 0.0195], ["Bi", "4i", 0.2097, 0, 0.2175], ["Bi", "4i", 0.4987, 0, 0.3028]], "relaxed_in": "r²SCAN+rVV10", "starting_structure": "a calculated one from the Alexandria database"}, "ground_state": {"method": "r²SCAN+rVV10", "program": "dft", "energy_above_hull_meV_per_atom": 25, "magnetic_order": "none"}, "notes_on_the_results": {"notes": ["The plasma frequency is 2.04 eV along c, 1.59 along b and 0.78 normal to the bc plane, with a root mean square of 1.56. On their own k-mesh, these sums have 0.17 states per eV and atom at the Fermi level.", "The resistivity times λ is 60.4 × 10⁻¹⁶ Ω m² along c, 89.7 along b and 272 normal to the bc plane, with a harmonic mean of 95.6."]}, "run_times": {"this_property": ["r²SCAN+rVV10 single point with band energies, 7 runs (9 atoms, 160 k-points): from 15 s (bands at 72 k-points) to 55 s (bands at 1,566 k-points) on 16 vCPUs (AMD EPYC), summing to 3.1 min.", "BoltzTraP2, band interpolation and Boltzmann transport, 4 runs (9 atoms, 5 bands): from 3 s (72 irreducible k-points) to 10 s (1,566 irreducible k-points) on 4 vCPUs (AMD EPYC), summing to 21 s.", "Together these used 51 vCPU-minutes."]}}